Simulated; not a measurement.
{"formula": "Ba5Al5Sn", "space_group": "P-6m2", "property": "Bader charges", "method": {"name": "r²SCAN, with Bader's analysis of the density", "program": "our DFT code", "known_error": "In our tests on over 100 crystals, our DFT code's and VASP's mean charges of an element differed by 0.01 e in the median, and by about 0.3 e at most, in perchlorates, where our DFT code's match a calculation with all the electrons."}, "notes": ["Sites are numbered by element in the order of the structure's list, and are given only where an element's atoms differ by 0.05 e or more.", "A Bader charge is not an oxidation state: in a salt it's usually smaller, and in an alloy it also counts how the atoms share the space.", "Our own script averages the atoms' charges, and gives any maximum of the density on a bond between two like atoms of a non-metal or metalloid to those atoms.", "Electrons between the atoms, as in an electride, count as an atom's unless the density has a maximum there.", "The values leave out spin–orbit coupling."], "structure": {"cell": {"a": 6.067, "c": 11.24}, "sites": [["Ba", "1a", 0, 0, 0], ["Ba", "2h", "1/3", "2/3", 0.3276], ["Ba", "2i", "2/3", "1/3", 0.2007], ["Al", "2g", 0, 0, 0.3257], ["Al", "3k", 0.8219, 0.1781, 0.5], ["Sn", "1c", "1/3", "2/3", 0]], "relaxed_in": "r²SCAN", "starting_structure": "a calculated one from the Materials Project"}, "values": {"mean_charges_e": {"Ba": 1.08, "Al": -0.65, "Sn": -2.13}, "charges_of_unlike_sites_e": {"Ba1": 1.1, "Ba2": 1.04, "Ba3": 1.12, "Al1": -0.86, "Al2": -0.52}, "mean_basin_volumes_Å3": {"Ba": 31.0, "Al": 28.4, "Sn": 60.9}}, "ground_state": {"method": "r²SCAN", "program": "our DFT code", "energy_above_hull_meV_per_atom": 0, "magnetic_order": "none"}, "run_times": {"this_property": ["Our DFT code, r²SCAN single point with Bader charges (11 atoms, 320 k-points): 18 s on 4 vCPUs (AMD EPYC)."]}}